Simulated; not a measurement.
{"formula": "Sc7C5", "space_group": "C2/m", "property": "surface energy and work function", "of": {"face": "(1 0 1)", "termination": "Sc, with Sc at 0.23 Å and Sc at 0.66 Å beneath it as cut"}, "method": {"name": "r²SCAN on a slab", "program": "dft", "known_error": "In our r²SCAN tests, work functions were 0.2 eV too low on average and up to 0.7 (37 faces of 16 crystals), and five elements' mean surface energies within 21% of measurement; compounds' are untested."}, "notes": ["The surface stress is rough: in our test on one face of a metal, it went from 0.8 to 1.9 N/m with the mesh and the thickness.", "The slab is bare and stoichiometric. A learned potential (PET-OMat) chose its cut and starting positions, from which r²SCAN relaxed it. A reconstruction may have been missed, and no other thickness was tried."], "caution": "Some of these results are doubtful; see the notes after them.", "values": {"surface_energy_J_per_m2": 0.94, "work_function_eV": 3.31, "tensile_surface_stress_averaged_over_directions_N_per_m": 1.7, "outer_atoms_move_out_from_slab_middle_A": {"Sc": -0.23}}, "structure": {"cell": {"a": 10.917, "b": 3.316, "c": 9.795, "beta": 106.17}, "sites": [["Sc", "2a", 0, 0, 0], ["Sc", "4i", 0.1511, 0, 0.5542], ["Sc", "4i", 0.2347, 0, 0.8642], ["Sc", "4i", 0.4541, 0, 0.714], ["C", "2d", 0, 0.5, 0.5], ["C", "4i", 0.1913, 0, 0.309], ["C", "4i", 0.3849, 0, 0.0746]], "relaxed_in": "r²SCAN", "starting_structure": "a calculated one from the Alexandria database", "slab": {"atoms": 48, "thickness_A": 12.4, "surface_cell": {"a": 3.32, "b": 16.57, "gamma": 90.0}}}, "ground_state": {"method": "r²SCAN", "program": "dft", "energy_above_hull_meV_per_atom": 83, "magnetic_order": "none"}, "notes_on_the_results": {"notes": ["Relaxing forms new Sc–C bonds of 2.43 Å in place of severed ones.", "It moves C atoms by up to 1.7 Å, so the values are of a face that has rearranged, and may no longer end as it was cut.", "The cut breaks 36.4 Sc–Sc (2.92 to 3.43 Å) and 14.6 Sc–C (2.25 to 2.49 Å) bonds per nm², besides 3.6 Sc–C (3.16 Å) contacts, for the two new faces together."]}, "run_times": {"this_property": ["The learned potential PET-OMat, first guess at the structure, which DFT may not use (12 atoms): 11 s on 4 vCPUs (Intel Xeon).", "The learned potential PET-OMat, screening and relaxations of candidate slabs, 3 runs (at most 112 atoms): from 60 s (1 face) to 9.0 min (14 faces) on 16 vCPUs, summing to 11 min.", "r²SCAN relaxation in a fixed cell, 4 runs (cell with vacuum): from 48 s (24 atoms, 121 k-points, 5 steps) to 2.6 min (48 atoms, 33 k-points, 7 steps) on 16 vCPUs (AMD EPYC), summing to 7.1 min.", "r²SCAN single point (48 atoms, 68 k-points, cell with vacuum): 7 s on one H100 GPU.", "r²SCAN single point, 3 runs (12 atoms): from 2.6 min (1,190 k-points) to 3.0 min (1,428 k-points) on 4 vCPUs (Intel Xeon), summing to 8.2 min.", "r²SCAN single point, 4 runs: from 65 s (24 atoms, 170 k-points, cell with vacuum) to 91 s (60 atoms, 51 k-points, cell with vacuum) on 16 vCPUs (AMD EPYC), summing to 5.3 min.", "Together these used 6.9 vCPU-hours and 7 s of an H100.", "These runs were for 4 cuts of its faces together."]}}